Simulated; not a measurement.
{"formula": "Bi2NiOsO8", "space_group": "P-1", "property": "plasma frequency and Fermi velocity", "method": {"name": "r²SCAN+U (U = 2.4 eV on Ni)", "program": "The DFT code and BoltzTraP2 26.3.1", "known_error": "In our tests on 28 metals, its plasma frequencies missed the measured ones by 13% in the median and were mostly too high, most of all in the magnets Fe and FeSn, at 1.7 and 2.6 times the measured."}, "notes": ["These figures depend on the U, and this method can leave a real Mott insulator metallic.", "These are the figures of the magnetic order that is given, and can change much with that order.", "The remaining notes are on the crystal's structure and ground state.", "r²SCAN+U can choose the wrong magnetic order, or give one to a crystal that really has none."], "caution": "Some of these results are doubtful; see the notes after them.", "values": {"plasma_frequency_eV": null, "rms_fermi_velocity_1e5_m_per_s": null, "resistivity_times_mean_free_path_1e-16_ohm_m2": null}, "structure": {"cell": {"a": 5.57, "b": 5.747, "c": 6.019, "alpha": 75.52, "beta": 77.08, "gamma": 68.38}, "sites": [["Bi", "2i", 0.4219, 0.3508, 0.2797], ["Ni", "1a", 0, 0, 0], ["Os", "1b", 0, 0, 0.5], ["O", "2i", 0.1743, 0.1148, 0.2183], ["O", "2i", 0.1978, 0.0859, 0.6603], ["O", "2i", 0.2554, 0.6752, 0.5132], ["O", "2i", 0.2767, 0.6782, 0.0185]], "relaxed_in": "r²SCAN+U (U = 2.4 eV on Ni)", "starting_structure": "a calculated one from the Alexandria database"}, "ground_state": {"method": "r²SCAN+U", "program": "dft", "energy_above_hull_meV_per_atom": 55, "magnetic_order": "antiferromagnetic"}, "notes_on_the_results": {"notes": ["BoltzTraP2 interpolated the bands from 7542 irreducible k-points. The sums over the Fermi surface are at 300 K, without spin–orbit coupling. The plasma frequency is Drude's, unscreened. All electrons are taken to have one mean free path λ, which isn't calculated. Correlations that make electrons heavier are left out. The figures below failed a check, so they are only a guide, and aren't given as values.", "The plasma frequency is 0.45 eV at 17° from the normal to the bc plane, 0.26 at 23° from [11−1] and 0.19 at 17° from c, with a root mean square of 0.32. The root-mean-square velocity is 2.03 × 10⁵ m/s. On their own k-mesh, these sums have 0.013 states per eV and atom at the Fermi level.", "The resistivity times λ is 591 × 10⁻¹⁶ Ω m² at 17° from the normal to the bc plane, 1400 at 24° from [11−1] and 2500 at 17° from c, with a harmonic mean of 1100. A product of over 999 isn't given as a value, since it is only rough, and the k-mesh's noise can make it far too low.", "With under 0.02 states per eV and atom at the Fermi level the sums are unsure, since the k-meshes may miss or misjudge such small pockets of carriers. The valence and conduction bands overlap by next to nothing, if at all, so the number of carriers depends strongly on the temperature.", "A plasma frequency under 0.2 eV may be mostly the k-mesh's noise.", "The remaining notes are on the crystal's structure and ground state.", "The crystal comes out as a metal with its U, which suits insulators: a U favours moments, and an order of charges or orbitals that would open a gap can be missed."]}, "run_times": {"this_property": ["r²SCAN+U single point with band energies, 30 runs (24 atoms, 280 k-points, spin-polarised): from 72 s (bands at 320 k-points) to 5.2 min (bands at 473 k-points) on 16 vCPUs, summing to 84 min.", "BoltzTraP2, band interpolation and Boltzmann transport, 4 runs (24 atoms, 10 bands): from 4 s (141 irreducible k-points) to 41 s (2,648 irreducible k-points) on 4 vCPUs (AMD EPYC), summing to 55 s.", "BoltzTraP2, band interpolation and Boltzmann transport (24 atoms, 10 bands, 7,542 irreducible k-points): 1.9 min on 32 vCPUs (AMD EPYC).", "Together these used 23 vCPU-hours."]}}